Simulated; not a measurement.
{"material": "amorphous SiO₂/largely crystalline HfO₂ with an oxide layer of 75% B and 25% Lu", "family": "dipole layers between amorphous silica and largely crystalline hafnia", "design": {"dopant": "Lu", "codopant": "B", "share": 75}, "added_cations_1e14_per_cm2": {"B": 5.44, "Lu": 1.81}, "method": "Learned potentials made this structure. NEP89 quenched the two films, and PET-MAD relaxed them, and then, with every mass set to 25 u, melted the middle of the stack at 5000 K, held it at 3200 K for 4.5 ps, cooled it to 1400 K in 9 ps and then to 100 K, and relaxed it. r²SCAN at 500 eV (PAW, Γ point, dipole correction) then relaxed it for up to 12 steps, towards 0.12 eV/Å. Atoms tagged 0 stayed where the potentials put them, and those tagged 2 moved as one body. The undoped stacks' and crystalline oxides' values were calculated beforehand in the DFT code, with the same PAW files. A threshold shift is the vacuum step of a blank, which is the same stack with a layer of HfO₂, less this stack's.", "check_against_measurements": "This method missed its check: for six elements, differences between mean shifts were 0.32 V off, where 0.25 was allowed and predicting no change gives 0.44. That supports a large change's direction, and not its size. The other quantities are unchecked. No measured shift was compared for B. No measured shift was compared for Lu.", "limits": "There is no silicon channel, gate metal or fixed charge, and the layer was put at the interface by hand. The potentials have no explicit long-range electrostatics. PET-MAD's energies favour large dipoles more than r²SCAN's do, so it probably exaggerates differences between layers. The slab's free faces can set its gap. The melt's height is fixed by an assumed volume for each oxide, which the added thickness mostly repeats.", "note": "This is one small glass. Its step scatters from glass to glass by 0.6 to 1.2 V, depending on the layer, so only the mean of many is a prediction. A state's shares are as the DFT code divides it among the atoms, and another division would give other shares.", "zero_of_the_shifts": "The blank only adds HfO₂ to HfO₂, which should shift nothing, yet its vacuum step lies 0.26 ± 0.05 V from that of the stack with no layer, for an unknown cause. So the zero of these shifts is unsure by about that much, and those from the blank were mostly more negative than the measured ones. This layer's mean shift is negative from the blank and positive from the stack with no layer, so the calculation doesn't show which way it moves a threshold.", "threshold_shift_of_all_cells_V": {"mean": -0.133, "standard_error": 0.079, "cells": 128, "mean_from_the_stack_with_no_layer": 0.132}, "r2SCAN": {"vacuum_step_hafnia_less_silica_eV": -0.874, "slab_gap_eV": 4.071, "highest_filled_state_shares": {"Si": 0.0, "O": 0.95, "Hf": 0.05, "Lu": 0.0, "B": 0.0}, "lowest_empty_state_shares": {"Si": 0.01, "O": 0.38, "Hf": 0.57, "Lu": 0.02, "B": 0.03}, "threshold_shift_V": -0.967, "largest_force_left_eV_per_angstrom": 0.099, "dopants": {"B": {"effective_coordination_number": 3.14, "oxygen_bond_angstrom": 1.387, "share_of_its_oxygens_on_Si": 0.22, "share_of_its_oxygens_on_Hf": 0.72}, "Lu": {"effective_coordination_number": 4.63, "oxygen_bond_angstrom": 2.203, "share_of_its_oxygens_on_Si": 0.45, "share_of_its_oxygens_on_Hf": 0.73}}, "Si_O_Si_bridges": 41, "oxygens_on_one_Si": 14, "O_O_bonds": 0}, "structure_from_the_learned_potentials": {"cell_angstrom": [10.5, 10.5, 29.0], "elements": "Si O O O O Si Si O O O Si O Si O O Si Si O Si Si O O O O O O O Si O O Si O O O O O O O Si O Si Si O O Si O Si O O O O Si O O O O Si O O O Si O O Si O O Si O O Si Si Si O O O O Hf O O Hf Hf O O O O O Hf O O O O O Hf O O O Hf O O O O O O Hf O O Hf Hf Hf O O O O O Hf O O Hf Hf Hf O O Hf O O Hf O O O O Hf Hf O O Hf O Hf O Hf Hf O Hf Hf O O O O O Lu B O O O O B B O O B B O B O Lu", "tags": "11111010010010001101010101001101001111001001101010010010000111100101101111211121121112111212112221221111212212122111111222222121212211222212222211111111111111111111", "positions_angstrom": [[6.012, 3.62, 11.886], [1.969, 4.663, 10.513], [1.672, 8.344, 11.56], [8.914, 4.088, 13.004], [9.191, 7.139, 15.65], [1.683, 9.349, 6.087], [9.27, 6.671, 9.777], [3.358, 4.165, 8.682], [4.925, 0.256, 5.844], [8.615, 7.861, 10.658], [9.61, 0.079, 6.271], [5.833, 0.377, 8.311], [2.929, 3.517, 11.277], [0.012, 7.313, 8.963], [5.95, 8.423, 5.515], [5.747, 9.278, 8.581], [8.014, 1.803, 10.169], [5.025, 3.349, 15.914], [7.364, 8.308, 6.359], [7.237, 10.23, 11.97], [2.105, 6.207, 7.93], [2.968, 9.913, 15.834], [8.967, 1.576, 6.093], [2.238, 3.271, 12.697], [4.511, 8.769, 7.636], [5.306, 9.126, 10.111], [7.072, 8.589, 7.942], [4.584, 9.181, 6.042], [9.356, 1.985, 11.14], [3.176, 10.43, 11.492], [1.116, 0.447, 8.392], [8.368, 0.348, 12.991], [8.209, 4.13, 6.783], [3.106, 8.949, 5.364], [9.473, 5.413, 10.791], [2.702, 6.201, 12.771], [7.66, 0.218, 10.475], [5.669, 0.057, 12.253], [8.014, 2.541, 7.015], [8.266, 6.064, 8.684], [8.451, 5.254, 12.051], [0.682, 6.831, 7.558], [0.907, 7.991, 6.48], [0.528, 0.207, 12.314], [4.573, 9.609, 11.496], [1.533, 2.036, 8.377], [9.749, 1.209, 12.538], [8.243, 2.182, 8.587], [6.084, 3.021, 13.42], [2.145, 10.183, 7.399], [6.48, 2.259, 6.607], [1.619, 9.955, 11.338], [10.131, 0.107, 7.829], [10.202, 5.732, 6.902], [5.255, 0.934, 15.004], [7.892, 6.78, 6.19], [8.597, 5.654, 7.134], [3.987, 2.076, 7.417], [8.492, 9.428, 5.951], [4.498, 4.002, 11.529], [5.92, 2.414, 14.945], [3.321, 6.731, 10.138], [6.756, 2.613, 10.819], [5.31, 1.259, 7.048], [0.48, 10.253, 5.393], [3.201, 2.257, 10.223], [3.064, 2.584, 8.615], [1.147, 10.318, 9.853], [4.219, 8.198, 12.199], [2.675, 5.5, 9.25], [2.957, 7.283, 11.656], [8.15, 6.287, 16.632], [9.885, 1.935, 13.987], [10.319, 2.969, 16.404], [2.09, 9.234, 21.823], [0.901, 7.181, 14.681], [8.917, 6.818, 19.609], [0.714, 9.37, 16.284], [9.088, 9.234, 21.821], [8.92, 3.671, 14.892], [1.997, 6.34, 19.457], [3.84, 8.908, 23.635], [7.16, 7.986, 19.773], [1.818, 4.889, 18.02], [0.435, 7.709, 19.815], [2.085, 1.262, 21.621], [3.544, 3.976, 17.148], [0.204, 5.249, 19.975], [8.674, 3.06, 18.747], [5.589, 3.982, 21.821], [9.22, 0.284, 17.754], [9.09, 3.986, 21.824], [7.463, 9.374, 18.281], [5.25, 9.882, 18.07], [3.838, 1.215, 23.575], [0.338, 6.467, 23.586], [3.84, 10.347, 22.105], [9.192, 5.724, 17.825], [7.339, 6.466, 23.581], [2.09, 3.986, 21.82], [4.33, 8.116, 19.353], [9.166, 8.333, 18.202], [1.894, 0.193, 17.846], [9.19, 1.37, 19.512], [0.342, 3.656, 23.634], [3.847, 5.529, 19.964], [5.589, 7.762, 23.211], [0.338, 10.349, 22.106], [5.662, 6.517, 19.442], [7.338, 3.656, 23.636], [0.37, 0.013, 19.963], [0.338, 8.91, 23.634], [9.087, 1.262, 21.624], [4.735, 5.776, 17.491], [5.134, 9.814, 16.06], [4.457, 7.788, 16.02], [3.73, 10.368, 19.892], [0.455, 9.165, 18.428], [10.342, 4.05, 18.338], [9.088, 7.762, 23.212], [9.09, 6.513, 21.627], [3.84, 6.466, 23.583], [5.588, 2.51, 23.21], [5.586, 1.261, 21.625], [0.338, 1.216, 23.577], [2.271, 1.352, 19.463], [7.337, 8.907, 23.635], [3.446, 2.611, 18.535], [5.587, 6.509, 21.627], [1.065, 1.097, 15.772], [9.089, 2.511, 23.21], [2.088, 7.763, 23.215], [7.003, 7.139, 17.382], [7.328, 5.448, 19.953], [0.339, 5.101, 22.112], [5.59, 9.232, 21.819], [3.84, 5.1, 22.11], [7.34, 1.215, 23.582], [2.242, 7.97, 15.891], [7.34, 5.098, 22.109], [2.088, 6.513, 21.63], [2.089, 2.511, 23.207], [7.34, 10.349, 22.108], [3.839, 3.657, 23.635], [7.158, 9.817, 16.219], [7.291, 8.674, 12.382], [8.486, 6.721, 12.771], [7.712, 4.988, 15.78], [8.97, 0.501, 15.639], [4.284, 6.462, 16.402], [3.21, 5.866, 15.736], [0.604, 2.462, 19.312], [10.399, 5.154, 14.937], [1.971, 7.687, 17.817], [1.71, 10.491, 16.407], [1.056, 2.437, 15.977], [7.527, 2.181, 15.427], [7.572, 0.149, 19.827], [10.268, 6.524, 15.073], [4.408, 9.44, 19.145], [2.127, 3.26, 15.805], [8.153, 7.748, 11.943], [6.884, 4.992, 11.721], [1.951, 4.836, 14.052]]}, "structure_after_r2SCAN": {"cell_angstrom": [10.5, 10.5, 29.0], "elements": "Si O O O O Si Si O O O Si O Si O O Si Si O Si Si O O O O O O O Si O O Si O O O O O O O Si O Si Si O O Si O Si O O O O Si O O O O Si O O O Si O O Si O O Si O O Si Si Si O O O O Hf O O Hf Hf O O O O O Hf O O O O O Hf O O O Hf O O O O O O Hf O O Hf Hf Hf O O O O O Hf O O Hf Hf Hf O O Hf O O Hf O O O O Hf Hf O O Hf O Hf O Hf Hf O Hf Hf O O O O O Lu B O O O O B B O O B B O B O Lu", "tags": "11111010010010001101010101001101001111001001101010010010000111100101101111211121121112111212112221221111212212122111111222222121212211222212222211111111111111111111", "positions_angstrom": [[6.125, 3.589, 11.843], [2.019, 4.663, 10.533], [1.812, 8.272, 11.513], [9.004, 4.011, 12.921], [9.584, 7.125, 15.473], [1.683, 9.349, 6.087], [9.275, 6.665, 9.773], [3.358, 4.165, 8.682], [4.925, 0.256, 5.844], [8.614, 7.827, 10.681], [9.61, 0.079, 6.271], [5.833, 0.377, 8.311], [3.022, 3.508, 11.256], [0.012, 7.313, 8.963], [5.95, 8.423, 5.515], [5.747, 9.278, 8.581], [8.102, 1.75, 10.148], [5.489, 3.318, 15.9], [7.364, 8.308, 6.359], [7.361, 10.22, 11.97], [2.105, 6.207, 7.93], [3.463, 9.863, 15.652], [8.967, 1.576, 6.093], [2.374, 3.225, 12.683], [4.511, 8.769, 7.636], [5.377, 9.099, 10.116], [7.072, 8.589, 7.942], [4.584, 9.181, 6.042], [9.503, 1.926, 11.03], [3.266, 10.402, 11.458], [1.116, 0.447, 8.392], [8.509, 0.395, 12.933], [8.209, 4.13, 6.783], [3.106, 8.949, 5.364], [9.551, 5.411, 10.763], [2.981, 6.109, 12.665], [7.76, 0.162, 10.452], [5.787, 0.038, 12.237], [8.014, 2.541, 7.015], [8.266, 6.064, 8.684], [8.532, 5.21, 12.018], [0.682, 6.831, 7.558], [0.907, 7.991, 6.48], [0.618, 0.086, 12.26], [4.673, 9.609, 11.497], [1.533, 2.036, 8.377], [9.912, 1.176, 12.431], [8.243, 2.182, 8.587], [6.249, 3.012, 13.367], [2.145, 10.183, 7.399], [6.48, 2.259, 6.607], [1.727, 9.88, 11.287], [10.131, 0.107, 7.829], [10.202, 5.732, 6.902], [5.657, 0.902, 14.935], [7.892, 6.78, 6.19], [8.597, 5.654, 7.134], [3.987, 2.076, 7.417], [8.492, 9.428, 5.951], [4.607, 3.945, 11.47], [6.297, 2.384, 14.877], [3.429, 6.71, 10.072], [6.861, 2.546, 10.82], [5.31, 1.259, 7.048], [0.48, 10.253, 5.393], [3.232, 2.238, 10.205], [3.064, 2.584, 8.615], [1.219, 10.267, 9.823], [4.337, 8.196, 12.207], [2.675, 5.5, 9.25], [3.124, 7.249, 11.602], [8.602, 6.251, 16.494], [10.193, 1.902, 13.848], [10.804, 2.941, 16.215], [2.623, 9.162, 21.629], [1.33, 7.122, 14.591], [9.439, 6.782, 19.434], [1.212, 9.332, 16.094], [9.622, 9.162, 21.627], [9.307, 3.631, 14.785], [2.531, 6.32, 19.275], [4.373, 8.836, 23.442], [7.683, 7.942, 19.625], [2.296, 4.897, 17.834], [0.966, 7.674, 19.627], [2.619, 1.19, 21.427], [4.032, 3.958, 17.101], [0.728, 5.204, 19.79], [9.177, 3.032, 18.585], [6.122, 3.91, 21.627], [9.687, 0.255, 17.573], [9.623, 3.914, 21.631], [7.961, 9.323, 18.126], [5.741, 9.776, 17.911], [4.372, 1.143, 23.382], [0.871, 6.395, 23.392], [4.374, 10.275, 21.911], [9.705, 5.7, 17.634], [7.873, 6.394, 23.387], [2.624, 3.914, 21.626], [4.813, 8.027, 19.209], [9.674, 8.303, 18.038], [2.387, 0.168, 17.645], [9.698, 1.329, 19.329], [0.875, 3.584, 23.441], [4.371, 5.426, 19.745], [6.122, 7.69, 23.017], [0.871, 10.277, 21.912], [6.195, 6.455, 19.249], [7.871, 3.584, 23.443], [0.882, -0.04, 19.767], [0.872, 8.838, 23.44], [9.62, 1.19, 21.431], [5.241, 5.76, 17.316], [5.612, 9.739, 15.907], [4.97, 7.74, 15.818], [4.226, 10.294, 19.702], [0.97, 9.119, 18.229], [10.842, 4.01, 18.171], [9.622, 7.69, 23.018], [9.624, 6.441, 21.433], [4.374, 6.394, 23.389], [6.122, 2.438, 23.017], [6.12, 1.189, 21.431], [0.872, 1.144, 23.384], [2.766, 1.281, 19.288], [7.87, 8.835, 23.442], [3.945, 2.568, 18.445], [6.12, 6.437, 21.434], [1.562, 1.064, 15.57], [9.622, 2.439, 23.017], [2.621, 7.691, 23.021], [7.483, 7.11, 17.275], [7.865, 5.399, 19.754], [0.873, 5.029, 21.918], [6.123, 9.16, 21.625], [4.373, 5.028, 21.916], [7.873, 1.143, 23.388], [2.74, 7.93, 15.704], [7.873, 5.026, 21.916], [2.621, 6.441, 21.436], [2.622, 2.439, 23.013], [7.874, 10.277, 21.914], [4.372, 3.585, 23.441], [7.629, 9.76, 16.057], [7.44, 8.689, 12.48], [8.539, 6.656, 12.784], [8.121, 4.946, 15.689], [9.376, 0.455, 15.481], [4.784, 6.424, 16.222], [3.698, 5.839, 15.575], [1.112, 2.411, 19.098], [10.735, 5.138, 14.701], [2.505, 7.67, 17.63], [2.201, 10.454, 16.209], [1.55, 2.391, 15.832], [7.904, 2.161, 15.298], [8.087, 0.1, 19.659], [10.657, 6.504, 14.905], [4.896, 9.347, 18.98], [2.631, 3.213, 15.735], [8.217, 7.708, 11.988], [6.976, 4.965, 11.641], [2.336, 4.801, 14.054]]}, "run_times": ["melt and quench of 2 cells with the learned potential PET-MAD, 64 runs (164 atoms): 1,990 to 3,538 s each on 4 vCPUs (AMD EPYC, Intel Xeon).", "r²SCAN relaxation, 128 runs (164 atoms): 103 to 1,039 s each on 16 vCPUs (AMD EPYC, Intel Xeon).", "HSE06 single point, 4 runs (164 atoms): 439 to 869 s each on 16 vCPUs (AMD EPYC, Intel Xeon)."]}